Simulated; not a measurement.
{"step": "SiCl2OCH(CH3)2* → SiClOCH(CH3)2* + Cl*", "face": "Ti₅Si₃(0001)", "about": "Part of a network of reactions for the thermal atomic layer deposition of Ti5Si3 on itself. The slab was cut from the crystal at rev-vdW-DF2's lattice (a = 7.444, c = 5.105 Å), and is 7.7 Å thick, with its lowest 53% of atoms held and Si and Ti outermost. In rev-vdW-DF2 it had the lowest surface energy of 13 endings of 3 low-index faces that aren't polar, each in its smallest cell, at chemical potentials midway between those of the film's equilibria with its two neighbouring solids. It's a magnet in rev-vdW-DF2, with up to 0.3 μB on an atom, and the learned potentials that proposed its structures take no spin. In rev-vdW-DF2's tests of this slab with Cl, CO and an adatom, a finer k-mesh than the energies' moved an energy of adsorption by up to 0.005 eV (0.2%), and more held layers by 0.08 eV (3.8%), where the percentages are of those energies' mean size. The moments lie in the slab's held underside, and the calculated crystal has none. They vary by a few μB a cell with the method and the k-mesh, at little cost in energy. r²SCAN+rVV10 would make the clean slab a stronger magnet, and 10 meV an atom lower than without spin, but that state isn't used.", "method": "Plane-wave PAW DFT in our DFT code. rev-vdW-DF2 made the structures and vibrations, from starts that learned potentials proposed, and r²SCAN+rVV10, optB88-vdW and RPBE are single points on those structures. optB88-vdW is close kin to rev-vdW-DF2, so their agreement shows little, and RPBE has no dispersion, so it binds large fragments too weakly. A star marks what is adsorbed. Each fragment is alone in its cell on a clean face, where a film that grows is crowded and rough. Energies are electronic, with no zero-point energy unless they say so. The slab is Ti54Si36, with its lowest 48 atoms held, in a cell of 1.44 nm² by 25 Å, with a dipole correction. Its k-mesh is 2×2 shifted for structures and 3×3 shifted for energies, which are extrapolated from a Gaussian smearing of 0.2 eV. Each energy had a search for lower electronic states. rev-vdW-DF2's also tested for a magnet, and the other methods have spin only where it found one. Wavenumbers are with the slab held still, so by the reduced mass the stretch of a bond to one of its atoms is too low, by up to about half where that atom is much the lighter. Reactants and products are each at their lowest found, and apart, from runs that aren't among those timed here. Atoms count as bonded within 1.22 times the sum of their covalent radii plus 0.1 Å, and hollows of different stacking aren't told apart.", "search": "The learned potential PET-MAD began 18 scans and 40 guesses with the bonds half made, and refined the lowest, which it also tried at 24 other places. Another learned potential climbed from 32 copies of the lowest tops. DFT tried 5 of the lowest paths, and a lower one may exist. Moves between sites and conformers are taken to be faster than the step. One calculator jumped between all these structures, which is the likely cause of any warning on its trajectory's energy.", "known_errors": ["Against 15 barriers of small molecules on Ru, Rh, Ir and NiAl, derived from measurements (three are those of functionals that match molecular beams, one of them RPBE), the mean absolute error was 0.41 eV (46% of the mean size) in rev-vdW-DF2, 0.50 (55%) in r²SCAN+rVV10, 0.35 (39%) in optB88-vdW and 0.16 (18%) in RPBE. On average rev-vdW-DF2 put the 7 from the gas 0.56 eV (77%) too low, the 5 splittings on the surface 0.29 eV (31%) too low and the 3 recombinations 0.28 eV (22%) too high. In rev-vdW-DF2, 29 differences between them of over 0.2 eV (0.87 on average) were 58% off, and 86% had the right sign. So rev-vdW-DF2 missed our pass mark (0.2 eV and 25%, with differences under 50% off and 85% right in sign). RPBE met it. Trends between faces are barely tested. No measured case had a halogen, a precursor or a large ligand, or was on Mo or a silicide.", "A random 162 steps were searched again on PET-MAD alone, about three times as hard and from another seed. In rev-vdW-DF2 its top was over 0.1 eV lower (about 14% of a typical barrier) in 24, and that much higher in 11. Only 10 of the lower ones were converged saddles that lead to the products, and those were at most 0.5 eV lower.", "As a test of the program alone, VASP made r²SCAN+rVV10 single points on the same structures for 1099 steps of smaller fragments without spin. Its barriers differed from our DFT code's by a mean 0.004 eV (0.6% of their mean size), and by at most 0.03."], "outcome": "The top is a saddle that was converged on DFT's forces, with a negative curvature along its mode. DFT relaxations from its two sides gave the structures before and after it. Those could stop at 0.05 eV/Å, so either may be a shelf and no true minimum.", "top_above_the_reactants_eV": {"r²SCAN+rVV10": 0.92, "optB88-vdW": 0.87, "RPBE": 0.75}, "reaction_energy_eV": {"rev-vdW-DF2": -1.41, "r²SCAN+rVV10": -1.36, "optB88-vdW": -1.39, "RPBE": -1.16, "range": "0.25 eV, 19% of their mean size (0.05 eV without RPBE)", "signs": "agree"}, "rates": {"about": "By transition-state theory, at kT/h over the highest in free energy of the top and the two sides, with no tunnelling, diffusion or count of equivalent paths. Where two fragments meet, a constant is per site, and is to be multiplied by both coverages. The adsorbate's atoms vibrate harmonically on a rigid slab, with imaginary modes and those under 50 cm⁻¹ raised to that, which understates the entropy of what is loosely bound.", "°C": [200, 300, 400], "forward": {"rev-vdW-DF2_zero_point_change_to_the_top_eV": -0.03, "rev-vdW-DF2_prefactor_over_the_top_at_300_°C_per_s": "6.8e+12", "log10_rate_constant_per_s": {"rev-vdW-DF2": [4.3, 5.8, 6.9], "r²SCAN+rVV10": [3.2, 4.9, 6.1], "optB88-vdW": [3.8, 5.4, 6.6], "RPBE": [5.1, 6.5, 7.5], "range": [1.9, 1.6, 1.4], "range_without_RPBE": [1.1, 0.9, 0.8]}}, "backward": {"rev-vdW-DF2_zero_point_change_to_the_top_eV": -0.01, "rev-vdW-DF2_prefactor_over_the_top_at_300_°C_per_s": "1.6e+13", "log10_rate_constant_per_s": {"rev-vdW-DF2": [-10.4, -6.3, -3.4], "r²SCAN+rVV10": [-11.0, -6.8, -3.8], "optB88-vdW": [-10.7, -6.5, -3.6], "RPBE": [-7.0, -3.4, -0.9], "range": [4.0, 3.4, 2.9], "range_without_RPBE": [0.6, 0.5, 0.4]}}}, "in_rev-vdW-DF2": {"apart": {"SiCl2OCH(CH3)2*": "O to 1 Ti; Si to 3 Ti; Cl to 1 Ti (×2)", "SiClOCH(CH3)2*": "O to 1 Ti; Si to 3 Ti; Cl to 1 Ti", "Cl*": "Cl to 3 Ti"}, "along_the_path": {"before": {"eV_against_the_top_on_the_structures_mesh": -0.16, "parting_Si12–Cl14_Å": 2.29, "bonded": "O to 1 Ti; Si to 3 Si and 4 Ti; Cl to 1 Ti (×2)"}, "top": {"eV_against_the_top_on_the_structures_mesh": 0.0, "parting_Si12–Cl14_Å": 3.42, "bonded": "O to 1 Ti; Si to 2 Si and 3 Ti; Cl to 1 Ti (×2)"}, "after": {"eV_against_the_top_on_the_structures_mesh": -2.45, "parting_Si12–Cl14_Å": 4.29, "bonded": "O to 1 Ti; Si to 2 Si and 2 Ti; Cl to 3 Ti (×2)"}}, "at_the_top": {"bonds_to_the_slab_Å": {"O11–Ti(s)": [2.24], "Si12–Ti(s)": [2.37, 2.81, 3.05], "Si12–Si(s)": [2.52, 2.79], "Cl13–Ti(s)": [2.82], "Cl14–Ti(s)": [2.3]}, "own_bonds_Å": {"C1–C5": 1.52, "C5–C7": 1.52, "C5–O11": 1.48, "O11–Si12": 1.71, "Si12–Cl13": 2.18}, "bader_charge_e": -1.12, "bader_charges_e": {"C1": 0.02, "C5": 0.43, "C7": 0.03, "O11": -1.35, "Si12": 1.06, "Cl13": -0.73, "Cl14": -0.64}, "work_function_eV": {"clean": 4.54, "with_it": 4.2}, "d_band_centre_of_the_bonded_atoms_when_clean_eV": 1.02, "moment_of_the_cell_μB": {"clean": 2.07, "with_it": 1.16}, "largest_move_of_a_slab_atom_Å": 0.29, "wavenumbers_cm-1": "40i 40 64 69 75 80 110 131 145 171 208 226 245 270 305 341 406 424 462 628 847 902 910 919 1077 1126 1161 1313 1321 1354 1368 1424 1428 1438 1450 2927 2941 2955 2998 3012 3019 3027", "structure_Å": "C1 0.00 0.00 3.62; H2 -0.11 -0.29 4.67; H3 -0.78 0.73 3.37; H4 -0.15 -0.90 3.00; C5 1.38 0.58 3.38; H6 1.51 1.51 3.95; C7 2.52 -0.38 3.68; H8 2.42 -1.29 3.07; H9 3.49 0.09 3.48; H10 2.48 -0.68 4.74; O11 1.50 0.96 1.96; Si12 1.42 2.47 1.17; Cl13 0.28 3.70 2.56; Cl14 4.52 3.30 2.34; Ti(s) 1.14 -0.08 0.02; Ti(s) 1.64 2.74 -1.17; Ti(s) -0.51 4.50 -0.02; Si(s) -0.58 1.83 -0.22; Si(s) 3.46 1.23 -0.27; Ti(s) 4.28 3.66 0.08"}}, "notes": ["Past the top further bonds part, to give SiOCH(CH3)2* + 2 Cl*, so the path doesn't end at the equation's products, and any backward rate follows only from detailed balance."], "doubts": ["Some of these results are doubtful; see the notes after them."], "notes_on_the_results": {"doubts": ["SiCl2OCH(CH3)2* has no spin in r²SCAN+rVV10, which would make the slab a stronger magnet. Its energy includes rev-vdW-DF2's change with spin less the clean slab's, of -0.01 eV.", "SiCl2OCH(CH3)2* had the program's warning on its electronic state: unconfirmed state.", "SiClOCH(CH3)2* has no spin in r²SCAN+rVV10, which would make the slab a stronger magnet. Its energy includes rev-vdW-DF2's change with spin less the clean slab's, of -0.01 eV.", "SiClOCH(CH3)2* had the program's warning on its electronic state: unconfirmed state.", "Cl* has no spin in r²SCAN+rVV10, which would make the slab a stronger magnet. Its energy includes rev-vdW-DF2's change with spin less the clean slab's, of -0.03 eV.", "Cl* had the program's warning on its electronic state: unconfirmed state.", "The top has no spin in r²SCAN+rVV10, which would make the slab a stronger magnet. Its energy includes rev-vdW-DF2's change with spin less the clean slab's, of -0.02 eV.", "The top had the program's warning on its electronic state: unconfirmed state."]}, "run_times": ["a search for a fragment's poses with the learned potential PET-MAD (104 atoms): 1,379 s on 16 vCPUs (Intel Xeon).", "a search for a step's saddles with the learned potential PET-MAD (104 atoms): 2,015 s on 16 vCPUs (AMD EPYC).", "rev-vdW-DF2 search for a saddle and its ends in our DFT code, with the learned potential PET-MAD choosing the steps, 2 runs (104 atoms): 3,533 to 4,627 s each on 16 vCPUs (AMD EPYC, Intel Xeon).", "rev-vdW-DF2 relaxation of a slab in our DFT code (90 atoms): 360 s on 16 vCPUs (AMD EPYC).", "rev-vdW-DF2 single point on a slab in our DFT code, with a search for lower electronic states, 4 runs (90 to 104 atoms): 38 to 9,352 s each on 16 vCPUs (AMD EPYC, Intel Xeon).", "r²SCAN+rVV10 single point on a slab in our DFT code, with a search for lower electronic states, 2 runs (90 to 104 atoms): 334 to 391 s each on 16 vCPUs (Intel Xeon).", "optB88-vdW single point on a slab in our DFT code, with a search for lower electronic states (90 atoms): 889 s on 16 vCPUs (AMD EPYC).", "RPBE single point on a slab in our DFT code, with a search for lower electronic states (90 atoms): 1,175 s on 16 vCPUs (AMD EPYC).", "searches for saddles and their ends with a learned potential, and not DFT (104 atoms): 46 s on one shared H100.", "rev-vdW-DF2 single point on a slab in our DFT code, with a search for lower electronic states (104 atoms): 1,143 s on 32 vCPUs (AMD EPYC).", "optB88-vdW single point on a slab in our DFT code, with a search for lower electronic states (104 atoms): 545 s on 32 vCPUs (AMD EPYC).", "RPBE single point on a slab in our DFT code, with a search for lower electronic states (104 atoms): 733 s on 32 vCPUs (AMD EPYC).", "rev-vdW-DF2 force constants of an adsorbate by finite differences in our DFT code, 3 runs (104 atoms): 1,553 to 4,236 s each on 16 vCPUs (AMD EPYC, Intel Xeon)."]}